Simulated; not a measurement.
{"formula": "MnPd", "space_group": "P4/mmm", "property": "relaxed structure and ground state", "method": {"name": "revPBE", "program": "dft", "in_general": "The crystal is relaxed with density functional theory in a plane-wave PAW code, using revPBE, a GGA functional, with spin. DFT starts from a learned potential's guess (PET-MAD or PET-OMat) where that lies near the starting structure, and from the starting structure too where the guess goes far. A few collinear magnetic orders are tried wherever a moment survives, and the relaxation keeps the starting symmetry unless such an order lowers it. All this is at 0 K, for perfectly ordered crystals, without zero-point energy, spin–orbit coupling, a Hubbard U or long-range dispersion forces."}, "values": {"volume_Å3_per_atom": 15.01, "density_g_per_cm3": 8.93, "formation_energy_eV_per_atom": -0.354, "band_gap_eV": 0.0, "magnetic_order": "antiferromagnetic", "net_spin_moment_μB_per_formula_unit": 0.0, "largest_atomic_spin_moment_μB": 3.88}, "structure": {"cell": {"a": 2.842, "c": 3.716}, "sites": [["Mn", "1a", 0, 0, 0], ["Pd", "1d", 0.5, 0.5, 0.5]], "relaxed_in": "revPBE", "starting_structure": "a calculated one from the Materials Project", "before_relaxation": {"space_group": "Pm-3m", "cell": {"a": 3.11}, "sites": [["Mn", "1a", 0, 0, 0], ["Pd", "1b", 0.5, 0.5, 0.5]]}}, "measured": ["Measured at an unlisted temperature: a = 2.877 Å and c = 3.585 Å (Philosophical Magazine, Serie 8 16, 1063, 1967; COD 1522067). The relaxed volume is 1.1% larger."], "notes_on_the_results": {"notes": ["Relaxed MnPd: space group P4/mmm, 2 atoms in the primitive cell, 15.01 Å³ per atom, 8.93 g/cm³", "The crystal began in space group Pm-3m with 2 atoms in the primitive cell, and lost some of that symmetry.", "Neighbours: Mn has 8 Pd at 2.74 Å and 4 Mn at 2.84 Å [cuboctahedron]. Pd has 8 Mn at 2.74 Å and 4 Pd at 2.84 Å [cuboctahedron].", "Formation energy: −0.354 eV per atom, from α-Mn (space group I-43m, taken as ferrimagnetic, unlike the real metal) and fcc Pd (space group Fm-3m, ferromagnetic in revPBE, unlike the real metal).", "Magnetism: antiferromagnetic, with no net moment. Spins are opposed in all of the Mn–Mn pairs at 2.84 Å and in none at 3.72 Å. The spins form alternating (110) layers, 2.0 Å apart. The moments within atomic spheres, whose radii are about 0.4 of each atom's shortest bond and so grow with it, are Mn ±3.88 μB.", "This is the lowest state found from eight collinear starts. On the structure relaxed from parallel spins, rougher runs with fewer k-points give the states these energies in meV per Mn, by the share of Mn–Mn pairs that are opposed: all at 3.15 Å and none at 4.45 Å, −54; this order (2/3 at 3.15 Å and 2/3 at 4.45 Å), −35; 2/3 at 3.15 Å and half at 4.45 Å, −35; half at 3.15 Å and half at 4.45 Å, −25; parallel, 0. With each relaxed and with the full k-points, this state lies 234 meV per Mn below parallel spins. The order that is lowest in the list was relaxed too, and ended clearly higher. The list leaves out further states, from −22 up.", "This order ends lower than in the list, after a relaxation that strains the crystal by up to 16.6%.", "Band gap (revPBE): none, so it is a metal. Its electrons could fill whole bands, but these overlap the next by at least 1.61 eV. The density of states at the Fermi level, averaged over about 0.1 eV, is 0.15 per eV per atom."]}, "run_times": {"this_calculation": ["revPBE single point, 11 runs (spin-polarised): from 1 s (2 atoms, 13×13×13 k-mesh, light settings) to 20 s (8 atoms, 512 k-points, light settings) on 4 vCPUs, summing to 79 s.", "revPBE relaxation, 5 runs (spin-polarised): from 6 s (4 atoms, 9×9×9 k-mesh, 4 steps) to 22 s (4 atoms, 588 k-points, 11 steps) on 4 vCPUs, summing to 64 s.", "revPBE relaxation (4 atoms, 3,528 k-points, spin-polarised, 4 steps): 11 s on 16 vCPUs (AMD EPYC).", "revPBE single point with band energies (4 atoms, 3,528 k-points, bands at 326 k-points, spin-polarised): 36 s on 4 vCPUs (Intel Xeon).", "Together these used 15 vCPU-minutes."]}}